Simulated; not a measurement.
{"formula": "C6H8N2OS", "space_group": "P2_1/c", "property": "electric field gradients and quadrupole couplings", "method": {"name": "r²SCAN+rVV10", "program": "dft", "known_error": "In our tests on 74 crystals, 83 quadrupole couplings of various elements lay typically 10% from the measured ones, and within 25% four times in five, though small ones can be far off."}, "notes": ["The gradients are for atoms at rest. Vzz is the tensor's principal value of largest size. A coupling is the size of eQVzz/h, for the isotope's tabulated quadrupole moment Q (Stone, IAEA, INDC(NDS)-0833, 2021). A site's number counts its element's sites in the structure's order.", "Our tests had no ²H, and no ¹⁴N in a molecule. Where water or a CH₃, NH₃ or NH₄ group turns, a measured coupling is an average, and can be far smaller.", "The remaining notes are on the crystal's structure and ground state.", "In a crystal of molecules, the gap in r²SCAN+rVV10 was typically 35 to 45% narrower than by G₀W₀ in our tests."], "caution": "Some of these results are doubtful; see the notes after them.", "structure": {"cell": {"a": 9.217, "b": 6.3, "c": 13.041, "beta": 109.26}, "sites": [["C", "4e", 0.0704, 0.0186, 0.1906], ["C", "4e", 0.1849, 0.1565, 0.225], ["C", "4e", 0.2048, 0.0234, 0.4776], ["C", "4e", 0.2282, 0.6752, 0.0455], ["C", "4e", 0.3044, 0.1604, 0.335], ["C", "4e", 0.3627, 0.699, 0.9243], ["H", "4e", -0.0111, 0.027, 0.109], ["H", "4e", 0.0534, 0.6094, 0.7412], ["H", "4e", 0.118, 0.7502, 0.0368], ["H", "4e", 0.1974, 0.2807, 0.1708], ["H", "4e", 0.2849, 0.6385, 0.1317], ["H", "4e", 0.3006, 0.1877, 0.8747], ["H", "4e", 0.3782, 0.5611, 0.5361], ["H", "4e", 0.4189, 0.1456, 0.3278], ["O", "4e", 0.1297, 0.1795, 0.4807], ["N", "4e", 0.2886, 0.5045, 0.9079], ["N", "4e", 0.325, 0.6986, 0.5016], ["S", "4e", 0.4788, 0.7166, 0.3579]], "relaxed_in": "r²SCAN+rVV10", "starting_structure": "a measured one from the Crystallography Open Database"}, "values": {"sites": {"C1": {"Vzz_1e21_V_per_m2": 2.78, "asymmetry": 0.36}, "C2": {"Vzz_1e21_V_per_m2": 2.92, "asymmetry": 0.68}, "C3": {"Vzz_1e21_V_per_m2": 3.43, "asymmetry": 0.72}, "C4": {"Vzz_1e21_V_per_m2": 3.0, "asymmetry": 0.31}, "C5": {"Vzz_1e21_V_per_m2": 3.59, "asymmetry": 0.16}, "C6": {"Vzz_1e21_V_per_m2": 2.49, "asymmetry": 0.83}, "H1": {"Vzz_1e21_V_per_m2": 2.96, "asymmetry": 0.03, "isotope": "2H", "quadrupole_coupling_size_MHz": 0.204, "highest_NQR_line_MHz": 0.155}, "H2": {"Vzz_1e21_V_per_m2": 2.86, "asymmetry": 0.05, "isotope": "2H", "quadrupole_coupling_size_MHz": 0.198, "highest_NQR_line_MHz": 0.151}, "H3": {"Vzz_1e21_V_per_m2": 2.63, "asymmetry": 0.06, "isotope": "2H", "quadrupole_coupling_size_MHz": 0.182, "highest_NQR_line_MHz": 0.139}, "H4": {"Vzz_1e21_V_per_m2": 2.84, "asymmetry": 0.05, "isotope": "2H", "quadrupole_coupling_size_MHz": 0.197, "highest_NQR_line_MHz": 0.15}, "H5": {"Vzz_1e21_V_per_m2": 2.6, "asymmetry": 0.07, "isotope": "2H", "quadrupole_coupling_size_MHz": 0.179, "highest_NQR_line_MHz": 0.138}, "H6": {"Vzz_1e21_V_per_m2": 2.66, "asymmetry": 0.08, "isotope": "2H", "quadrupole_coupling_size_MHz": 0.184, "highest_NQR_line_MHz": 0.142}, "H7": {"Vzz_1e21_V_per_m2": 3.05, "asymmetry": 0.19, "isotope": "2H", "quadrupole_coupling_size_MHz": 0.211, "highest_NQR_line_MHz": 0.168}, "H8": {"Vzz_1e21_V_per_m2": 2.67, "asymmetry": 0.08, "isotope": "2H", "quadrupole_coupling_size_MHz": 0.184, "highest_NQR_line_MHz": 0.142}, "O": {"Vzz_1e21_V_per_m2": -14.8, "asymmetry": 0.09, "isotope": "17O", "quadrupole_coupling_size_MHz": 9.14, "highest_NQR_line_MHz": 2.74}, "N1": {"Vzz_1e21_V_per_m2": -6.88, "asymmetry": 0.16, "Vzz_axis": "at 88° to its shortest bond (to C)", "isotope": "14N", "quadrupole_coupling_size_MHz": 3.4, "highest_NQR_line_MHz": 2.68}, "N2": {"Vzz_1e21_V_per_m2": -7.79, "asymmetry": 0.34, "Vzz_axis": "at 86° to the line to its nearest atom, an H", "isotope": "14N", "quadrupole_coupling_size_MHz": 3.85, "highest_NQR_line_MHz": 3.21}, "S": {"Vzz_1e21_V_per_m2": 20.4, "asymmetry": 0.66, "isotope": "33S", "quadrupole_coupling_size_MHz": 34.2, "highest_NQR_line_MHz": 18.3}}}, "ground_state": {"method": "r²SCAN+rVV10", "program": "dft", "energy_above_hull_meV_per_atom": 204, "magnetic_order": "none"}, "notes_on_the_results": {"notes": ["By Löwdin's projections, N1's p orbital along the axis of Vzz holds 1.53 electrons, and the two across it 1.19 each on average; N2's p orbital along the axis of Vzz holds 1.59 electrons, and the two across it 1.23 each on average. These counts move charge from anions to cations, so they compare only between sites with like neighbours, and to about 0.03 electron. In our tests such counts followed large changes of a gradient, but not always those of about 10%.", "Where the asymmetry is near 1, Vzz's sign and axis say little."]}, "run_times": {"this_property": ["r²SCAN+rVV10 single point with electric field gradients (72 atoms, 60 k-points): 25 s on 16 vCPUs (Intel Xeon).", "r²SCAN+rVV10 single point (72 atoms, 60 k-points): 22 s on 16 vCPUs (AMD EPYC).", "Together these used 13 vCPU-minutes."]}}